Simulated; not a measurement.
{"material": "Mo₃P on AlAs(110)", "family": "metallic compounds on III–V and II–VI semiconductors", "design": {"semiconductor": "AlAs", "face": "(110)", "contact": "Mo3P"}, "name": "Mo₃P on AlAs(110)", "semiconductor": "AlAs", "semiconductor_face": "(110)", "contact": "Mo3P", "contact_structure": "relaxed from COD 4333614", "contact_space_group": "I-42m", "spin": "none, so any magnetic order is left out", "terminating_element": null, "segregated_element": null, "method": "Periodic cells of alternating semiconductor and contact, each with two interfaces and its own orientation of the contact, which takes the strain. The learned potential PET-MAD chose each cell's endings and arrangement. Our DFT code then relaxed all but the semiconductor's middle in r²SCAN (PAW, 480 eV). A barrier joins r²SCAN's Fermi level to the bulk's HSE06 band edges through the electrostatic potential in that middle, with spin–orbit coupling in the valence edge. It and the interface energy are means of the cell's two interfaces. The interface energy is against the bulk semiconductor and the strained contact, whose strain energy is the learned potential's, at the chemical potentials given, which are in the middle of any range that is left free, and against the pure element for any added atoms. That with no reservoir has each cell at the potentials that favour it least, of those that the two crystals allow. A relaxation has settled once its forces are under 0.12 eV/Å and the next step promises under 0.03 eV, or once they are under 0.35 eV/Å and two steps have gained under 0.03 eV.", "check_against_measurements": {"summary": "This method failed its comparison with measurements on such contacts. Against 47 published barriers of cleanly laid contacts on III–V crystals, nearly all pure metals and two on an antimony-covered face, it was 0.30 eV off (root mean square), and 0.19 eV too low on average. The difference between two contacts on one crystal was 0.22 eV off, which is worse than the 0.17 eV of predicting none, though the difference between two semiconductors under one metal did beat that. These compounds, the ordered alloys and interface energies are unchecked. So these values are this method's, and aren't known to be a real contact's.", "properties": {}}, "notes": ["arsenic's chemical potential is against its layers as r²SCAN relaxed them, which lie much further apart than in grey arsenic", "every interface is clean and at 0 K; the search lets the outer 3 to 4 Å of each crystal mix, which for a reactive metal can take up most or all of the contact, as that may be only 11 Å thick", "the search is short and can miss the lowest arrangement, and the barriers have no image lowering or band bending", "the k-mesh is shifted to leave out the zone's centre, so states at a band's very edge aren't sampled; a negative barrier means that the Fermi level lies in the band, and its size is rough", "VASP supplied the band edges' small steps from the k-mesh to the true extrema, and the spin–orbit shift"], "electron_barrier_eV": 0.98, "hole_barrier_eV": 1.01, "hse06_band_gap_eV": 1.99, "interface_energy_J_per_m2": 1.32, "interface_energy_with_no_reservoir_J_per_m2": 1.74, "values_are": "means over the cells", "cells_without_a_result": 0, "barrier_standard_error_eV": 0.1, "barrier_standard_error_is": "from the 0.14 eV by which such a contact's cells usually scatter", "chemical_potentials_against_the_elements_eV": {"Al": -0.63, "As": -0.63, "Mo": -0.24, "P": -0.72}, "cells": [{"contact_face": "(110)", "contact_strains_percent": [-3.8, -5.4], "area_angstrom2": 91.1, "formula": "Al57As57Mo60P26", "electron_barrier_eV": 1.07, "hole_barrier_eV": 0.92, "interface_energy_J_per_m2": 1.27, "k_mesh": [4, 2, 1], "largest_force_eV_per_angstrom": 0.074, "relaxation_settled": true, "thickest_mixed_layer_angstrom": 0.1, "contact_atoms": 86, "contact_atoms_over_3.6_angstrom_from_the_semiconductors": 53, "structure_from_the_learned_potential": {"lattice_angstrom": [[4.014, 5.676, 0.0], [-12.041, 5.676, 0.0], [-0.692, 0.872, 41.721]], "species": ["Mo", "Mo", "Mo", "Mo", "Mo", "Mo", "Mo", "Mo", "Mo", "Mo", "Mo", "Mo", "P", "P", "P", "P", "P", "P", "Mo", "Mo", "Mo", "Al", "P", "Al", "Al", "As", "As", "Al", "Al", "As", "As", "As", "As", "Al", "Al", "As", "As", "Al", "Al", "Al", "Al", "Al", "As", "Al", "As", "As", "As", "Al", "As", "Al", "As", "Al", "As", "Al", "As", "Al", "As", "Al", "As", "Al", "As", "Al", "As", "Al", "As", "Al", "As", "Al", "As", "Al", "As", "Al", "As", "Al", "As", "Al", "As", "Al", "As", "Al", "As", "Al", "As", "Al", "As", "Al", "As", "Al", "As", "Al", "As", "Al", "As", "Al", "As", "Al", "As", "Al", "As", "Al", "As", "Al", "As", "As", "As", "As", "As", "Al", "Al", "Al", "Al", "Al", "Al", "As", "Al", "As", "As", "Al", "As", "As", "As", "Al", "Al", "As", "Al", "Al", "As", "Al", "As", "Al", "As", "As", "Al", "As", "Al", "As", "P", "Mo", "Mo", "Mo", "P", "P", "P", "P", "P", "P", "Mo", "Mo", "Mo", "Mo", "Mo", "Mo", "Mo", "Mo", "Mo", "Mo", "Mo", "Mo", "Mo", "Mo", "Mo", "Mo", "Mo", "Mo", "P", "P", "P", "P", "P", "P", "Mo", "Mo", "Mo", "Mo", "Mo", "Mo", "Mo", "Mo", "Mo", "Mo", "Mo", "Mo", "Mo", "Mo", "Mo", "Mo", "Mo", "Mo", "P", "P", "P", "P", "P", "P", "Mo", "Mo", "Mo", "Mo", "Mo", "Mo"], "cartesian_positions_angstrom": [[-1.864, 4.545, -16.847], [-11.208, 6.441, -16.878], [-4.509, 8.314, -16.945], [-5.894, 10.193, -15.711], [-0.588, 2.587, -15.539], [-3.062, 6.425, -15.528], [-1.957, 8.702, -15.317], [-5.743, 6.07, -15.32], [-3.188, 2.216, -15.214], [-8.638, 6.846, -15.237], [-8.454, 9.848, -15.061], [0.585, 5.012, -14.962], [-7.66, 4.688, -14.873], [-4.09, 4.386, -14.825], [1.624, 2.773, -14.726], [-6.683, 8.208, -14.641], [2.557, 6.301, -14.481], [-1.084, 6.73, -14.074], [-4.425, 8.372, -13.941], [-11.172, 6.355, -13.869], [-1.924, 4.44, -13.867], [-4.231, 6.09, -12.958], [-8.94, 6.369, -12.883], [-1.076, 2.235, -12.533], [-1.965, 8.446, -12.383], [0.19, 4.476, -12.313], [-8.062, 9.909, -12.226], [-10.12, 8.287, -11.962], [-6.165, 8.378, -11.954], [-8.201, 4.328, -11.916], [-3.784, 4.034, -11.81], [-1.929, 1.495, -10.23], [-2.017, 7.166, -10.16], [0.04, 5.807, -10.201], [-8.072, 11.31, -10.095], [-6.053, 6.996, -9.95], [-10.108, 7.084, -9.838], [-3.953, 5.643, -9.958], [-8.111, 5.674, -9.835], [-1.942, 2.837, -8.102], [-1.977, 8.482, -8.063], [-6.063, 8.497, -8.005], [-0.001, 4.361, -8.129], [-10.085, 8.573, -7.948], [-8.05, 9.925, -8.051], [-3.981, 4.217, -7.984], [-8.033, 4.172, -7.953], [-8.028, 5.676, -6.021], [-6.021, 7.095, -6.021], [-4.014, 5.676, -6.021], [-2.007, 7.095, -6.021], [-12.041, 5.676, -6.021], [-10.034, 7.095, -6.021], [0.0, 5.676, -6.021], [-2.007, 1.419, -6.021], [-6.021, 8.514, -4.014], [-8.028, 4.257, -4.014], [-6.021, 2.838, -4.014], [-4.014, 4.257, -4.014], [-10.034, 8.514, -4.014], [-8.028, 9.934, -4.014], [-2.007, 2.838, -4.014], [0.0, 4.257, -4.014], [-8.028, 5.676, -2.007], [-6.021, 7.095, -2.007], [-4.014, 5.676, -2.007], [-2.007, 7.095, -2.007], [0.0, 0.0, -2.007], [-10.034, 7.095, -2.007], [0.0, 5.676, -2.007], [-2.007, 1.419, -2.007], [-6.021, 8.514, 0.0], [-8.028, 4.257, 0.0], [-6.021, 2.838, 0.0], [-4.014, 4.257, 0.0], [-10.034, 8.514, 0.0], [-8.028, 9.934, 0.0], [-2.007, 2.838, 0.0], [0.0, 4.257, 0.0], [-8.028, 5.676, 2.007], [-6.021, 7.095, 2.007], [-4.014, 5.676, 2.007], [-2.007, 7.095, 2.007], [-12.041, 5.676, 2.007], [-10.034, 7.095, 2.007], [0.0, 5.676, 2.007], [-2.007, 1.419, 2.007], [-6.021, 8.514, 4.014], [-8.028, 4.257, 4.014], [-6.021, 2.838, 4.014], [-4.014, 4.257, 4.014], [2.007, 2.838, 4.014], [-8.028, 9.934, 4.014], [-2.007, 2.838, 4.014], [0.0, 4.257, 4.014], [-8.028, 5.676, 6.021], [-6.021, 7.095, 6.021], [-4.014, 5.676, 6.021], [-2.007, 7.095, 6.021], [-12.041, 5.676, 6.021], [-10.034, 7.095, 6.021], [0.0, 5.676, 6.021], [-2.007, 1.419, 6.021], [-4.019, 4.214, 7.972], [-8.052, 4.245, 7.994], [0.015, 4.265, 8.051], [-8.02, 9.966, 8.102], [-2.025, 8.512, 7.995], [-1.98, 2.831, 8.017], [-6.049, 8.508, 8.046], [-10.026, 8.519, 8.066], [-4.08, 5.663, 9.917], [-8.086, 5.686, 9.96], [-2.033, 7.01, 9.93], [0.03, 5.677, 10.076], [-1.961, 1.4, 10.017], [-6.072, 7.077, 10.066], [-7.967, 11.359, 10.173], [-10.027, 7.176, 10.161], [-4.076, 4.161, 11.821], [-8.124, 4.204, 11.875], [-2.1, 8.461, 11.864], [-1.963, 2.896, 11.939], [0.006, 4.365, 12.174], [-6.087, 8.43, 12.153], [-10.016, 8.627, 12.222], [-7.976, 9.994, 12.292], [-4.212, 5.382, 13.898], [-2.153, 6.922, 13.886], [-8.238, 5.428, 14.006], [-1.946, 1.65, 14.049], [-6.071, 6.971, 14.274], [0.152, 5.672, 14.346], [-9.916, 7.302, 14.346], [-7.122, 10.694, 14.616], [-2.835, 9.12, 14.846], [-3.301, 3.349, 14.98], [-5.168, 9.136, 15.909], [0.064, 1.536, 15.96], [-2.422, 5.347, 16.035], [0.842, 3.878, 16.034], [-7.486, 9.074, 16.568], [-4.692, 5.299, 16.787], [-8.435, 5.554, 16.77], [-2.074, 1.485, 16.928], [-1.673, 7.421, 16.945], [-9.506, 7.813, 17.011], [-6.48, 6.947, 17.121], [2.787, 4.967, 17.275], [-6.653, 3.933, 17.305], [-3.742, 3.13, 17.363], [0.031, 5.79, 17.37], [-1.035, 3.498, 17.62], [-10.646, 5.372, 17.599], [-3.895, 7.281, 17.77], [-2.521, 5.357, 18.976], [-5.222, 9.217, 18.924], [0.107, 1.624, 18.961], [-5.129, 5.05, 19.322], [1.546, 6.927, 19.41], [-7.845, 8.809, 19.197], [-8.024, 5.87, 19.223], [-1.336, 7.735, 19.406], [1.335, 3.941, 19.341], [-6.125, 7.201, 19.747], [-3.459, 3.396, 19.894], [3.247, 5.261, 19.794], [-7.046, 3.728, 19.831], [-0.346, 5.574, 19.856], [-9.723, 7.487, 19.742], [-3.877, 7.29, 20.586], [-1.196, 3.496, 20.639], [-10.566, 5.392, 20.526], [-6.312, 8.614, 21.847], [-3.616, 4.819, 21.917], [-0.948, 1.018, 21.931], [-5.807, 3.258, 21.906], [0.876, 5.138, 21.943], [-8.496, 7.051, 21.83], [-6.117, 5.894, 21.86], [-3.431, 2.082, 21.971], [-8.791, 9.661, 21.882], [-8.337, 4.352, 21.856], [-1.624, 6.218, 21.932], [1.04, 2.442, 21.897], [-3.874, 7.298, 23.19], [-1.19, 3.492, 23.268], [-10.57, 5.405, 23.162], [-7.025, 3.706, 23.944], [-0.352, 5.592, 24.05], [-9.717, 7.515, 23.926], [-6.13, 7.198, 23.946], [-3.429, 3.378, 24.032], [3.242, 5.302, 24.018], [-5.132, 5.05, 24.404], [1.535, 6.907, 24.596], [-7.814, 8.853, 24.453], [-1.332, 7.724, 24.485], [1.346, 3.968, 24.544], [-8.034, 5.866, 24.374]]}, "structure_relaxed_in_r2scan": {"lattice_angstrom": [[4.014, 5.676, 0.0], [-12.041, 5.676, 0.0], [-0.698, 0.891, 41.719]], "species": ["Mo", "Mo", "Mo", "Mo", "Mo", "Mo", "Mo", "Mo", "Mo", "Mo", "Mo", "Mo", "P", "P", "P", "P", "P", "P", "Mo", "Mo", "Mo", "Al", "P", "Al", "Al", "As", "As", "Al", "Al", "As", "As", "As", "As", "Al", "Al", "As", "As", "Al", "Al", "Al", "Al", "Al", "As", "Al", "As", "As", "As", "Al", "As", "Al", "As", "Al", "As", "Al", "As", "Al", "As", "Al", "As", "Al", "As", "Al", "As", "Al", "As", "Al", "As", "Al", "As", "Al", "As", "Al", "As", "Al", "As", "Al", "As", "Al", "As", "Al", "As", "Al", "As", "Al", "As", "Al", "As", "Al", "As", "Al", "As", "Al", "As", "Al", "As", "Al", "As", "Al", "As", "Al", "As", "Al", "As", "As", "As", "As", "As", "Al", "Al", "Al", "Al", "Al", "Al", "As", "Al", "As", "As", "Al", "As", "As", "As", "Al", "Al", "As", "Al", "Al", "As", "Al", "As", "Al", "As", "As", "Al", "As", "Al", "As", "P", "Mo", "Mo", "Mo", "P", "P", "P", "P", "P", "P", "Mo", "Mo", "Mo", "Mo", "Mo", "Mo", "Mo", "Mo", "Mo", "Mo", "Mo", "Mo", "Mo", "Mo", "Mo", "Mo", "Mo", "Mo", "P", "P", "P", "P", "P", "P", "Mo", "Mo", "Mo", "Mo", "Mo", "Mo", "Mo", "Mo", "Mo", "Mo", "Mo", "Mo", "Mo", "Mo", "Mo", "Mo", "Mo", "Mo", "P", "P", "P", "P", "P", "P", "Mo", "Mo", "Mo", "Mo", "Mo", "Mo"], "cartesian_positions_angstrom": [[-1.874, 4.53, -16.862], [-11.198, 6.462, -16.87], [-4.5, 8.302, -16.932], [-5.903, 10.153, -15.711], [-0.574, 2.609, -15.506], [-3.028, 6.44, -15.508], [-1.943, 8.71, -15.292], [-5.75, 6.062, -15.371], [-3.169, 2.225, -15.214], [-8.628, 6.842, -15.251], [-8.47, 9.818, -15.08], [0.59, 5.041, -14.956], [-7.668, 4.678, -14.892], [-4.072, 4.4, -14.878], [1.634, 2.778, -14.706], [-6.701, 8.171, -14.625], [2.576, 6.297, -14.547], [-1.066, 6.737, -14.071], [-4.438, 8.318, -13.979], [-11.171, 6.353, -13.886], [-1.936, 4.454, -13.843], [-4.336, 6.042, -12.947], [-8.933, 6.37, -12.891], [-1.046, 2.232, -12.532], [-1.992, 8.425, -12.378], [0.208, 4.471, -12.306], [-8.059, 9.938, -12.217], [-10.094, 8.301, -11.994], [-6.162, 8.405, -11.956], [-8.222, 4.329, -11.927], [-3.784, 4.013, -11.797], [-1.926, 1.495, -10.22], [-2.02, 7.172, -10.154], [0.037, 5.802, -10.193], [-8.073, 11.304, -10.076], [-6.043, 7.007, -9.957], [-10.106, 7.078, -9.86], [-3.95, 5.644, -9.959], [-8.096, 5.679, -9.844], [-1.946, 2.833, -8.103], [-1.98, 8.489, -8.06], [-6.054, 8.498, -8.009], [0.0, 4.355, -8.125], [-10.081, 8.563, -7.962], [-8.045, 9.92, -8.038], [-3.98, 4.225, -7.983], [-8.03, 4.183, -7.953], [-8.028, 5.676, -6.021], [-6.021, 7.095, -6.021], [-4.014, 5.676, -6.021], [-2.007, 7.095, -6.021], [-12.041, 5.676, -6.021], [-10.034, 7.095, -6.021], [0.0, 5.676, -6.021], [-2.007, 1.419, -6.021], [-6.021, 8.514, -4.014], [-8.028, 4.257, -4.014], [-6.021, 2.838, -4.014], [-4.014, 4.257, -4.014], [-10.034, 8.514, -4.014], [-8.028, 9.934, -4.014], [-2.007, 2.838, -4.014], [0.0, 4.257, -4.014], [-8.028, 5.676, -2.007], [-6.021, 7.095, -2.007], [-4.014, 5.676, -2.007], [-2.007, 7.095, -2.007], [0.0, 0.0, -2.007], [-10.034, 7.095, -2.007], [0.0, 5.676, -2.007], [-2.007, 1.419, -2.007], [-6.021, 8.514, 0.0], [-8.028, 4.257, 0.0], [-6.021, 2.838, 0.0], [-4.014, 4.257, 0.0], [-10.034, 8.514, 0.0], [-8.028, 9.934, 0.0], [-2.007, 2.838, 0.0], [0.0, 4.257, 0.0], [-8.028, 5.676, 2.007], [-6.021, 7.095, 2.007], [-4.014, 5.676, 2.007], [-2.007, 7.095, 2.007], [-12.041, 5.676, 2.007], [-10.034, 7.095, 2.007], [0.0, 5.676, 2.007], [-2.007, 1.419, 2.007], [-6.021, 8.514, 4.014], [-8.028, 4.257, 4.014], [-6.021, 2.838, 4.014], [-4.014, 4.257, 4.014], [2.007, 2.838, 4.014], [-8.028, 9.934, 4.014], [-2.007, 2.838, 4.014], [0.0, 4.257, 4.014], [-8.028, 5.676, 6.021], [-6.021, 7.095, 6.021], [-4.014, 5.676, 6.021], [-2.007, 7.095, 6.021], [-12.041, 5.676, 6.021], [-10.034, 7.095, 6.021], [0.0, 5.676, 6.021], [-2.007, 1.419, 6.021], [-4.017, 4.217, 7.978], [-8.052, 4.245, 7.992], [0.015, 4.263, 8.051], [-8.019, 9.966, 8.093], [-2.024, 8.512, 8.0], [-1.982, 2.828, 8.026], [-6.048, 8.506, 8.047], [-10.025, 8.517, 8.07], [-4.071, 5.652, 9.94], [-8.083, 5.681, 9.965], [-2.033, 7.014, 9.936], [0.023, 5.671, 10.082], [-1.966, 1.396, 10.022], [-6.064, 7.069, 10.062], [-7.967, 11.358, 10.164], [-10.024, 7.178, 10.162], [-4.077, 4.146, 11.849], [-8.129, 4.196, 11.875], [-2.1, 8.45, 11.88], [-1.963, 2.869, 11.964], [-0.001, 4.345, 12.171], [-6.103, 8.435, 12.134], [-10.012, 8.628, 12.222], [-7.979, 10.012, 12.276], [-4.299, 5.346, 13.949], [-2.23, 6.907, 13.885], [-8.234, 5.45, 14.004], [-1.973, 1.553, 14.048], [-6.101, 7.004, 14.267], [0.077, 5.61, 14.373], [-9.894, 7.314, 14.344], [-7.105, 10.719, 14.59], [-2.802, 9.152, 14.82], [-3.25, 3.335, 14.978], [-5.17, 9.176, 15.908], [0.05, 1.552, 15.928], [-2.418, 5.346, 16.027], [0.862, 3.868, 16.083], [-7.467, 9.101, 16.606], [-4.708, 5.307, 16.756], [-8.415, 5.575, 16.753], [-2.078, 1.502, 16.915], [-1.679, 7.442, 16.904], [-9.485, 7.859, 17.006], [-6.491, 6.949, 17.107], [2.81, 4.997, 17.295], [-6.635, 3.948, 17.291], [-3.753, 3.144, 17.356], [0.034, 5.817, 17.362], [-1.027, 3.518, 17.604], [-10.629, 5.416, 17.56], [-3.889, 7.275, 17.765], [-2.521, 5.373, 18.938], [-5.218, 9.267, 18.891], [0.099, 1.636, 18.953], [-5.129, 5.054, 19.299], [1.548, 6.944, 19.387], [-7.829, 8.83, 19.18], [-8.004, 5.882, 19.228], [-1.336, 7.736, 19.37], [1.337, 3.948, 19.344], [-6.095, 7.216, 19.688], [-3.462, 3.397, 19.877], [3.235, 5.263, 19.788], [-7.025, 3.723, 19.808], [-0.338, 5.575, 19.828], [-9.7, 7.491, 19.693], [-3.873, 7.297, 20.573], [-1.2, 3.509, 20.637], [-10.564, 5.421, 20.514], [-6.29, 8.626, 21.826], [-3.608, 4.833, 21.909], [-0.933, 1.029, 21.932], [-5.767, 3.262, 21.895], [0.908, 5.125, 21.948], [-8.467, 7.055, 21.81], [-6.109, 5.884, 21.815], [-3.417, 2.056, 21.967], [-8.777, 9.643, 21.88], [-8.322, 4.332, 21.853], [-1.6, 6.203, 21.934], [1.039, 2.421, 21.86], [-3.865, 7.3, 23.173], [-1.193, 3.515, 23.271], [-10.581, 5.41, 23.15], [-7.018, 3.693, 23.962], [-0.336, 5.6, 24.068], [-9.703, 7.515, 23.92], [-6.14, 7.197, 23.916], [-3.44, 3.369, 24.02], [3.258, 5.314, 24.053], [-5.139, 5.048, 24.388], [1.54, 6.924, 24.606], [-7.817, 8.859, 24.454], [-1.337, 7.727, 24.479], [1.352, 3.981, 24.536], [-8.033, 5.862, 24.362]]}}, {"contact_face": "(110)", "contact_strains_percent": [-3.8, -5.4], "area_angstrom2": 91.1, "formula": "Al57As56Mo59P26", "electron_barrier_eV": 0.89, "hole_barrier_eV": 1.1, "interface_energy_J_per_m2": 1.37, "k_mesh": [4, 2, 1], "largest_force_eV_per_angstrom": 0.104, "relaxation_settled": true, "thickest_mixed_layer_angstrom": 0.6, "contact_atoms": 85, "contact_atoms_over_3.6_angstrom_from_the_semiconductors": 54, "structure_from_the_learned_potential": {"lattice_angstrom": [[4.014, 5.676, 0.0], [-12.041, 5.676, 0.0], [-5.967, 2.915, 41.635]], "species": ["Mo", "Mo", "Mo", "Mo", "Mo", "Mo", "Mo", "Mo", "Mo", "Mo", "Mo", "Mo", "P", "P", "P", "P", "P", "P", "Mo", "Mo", "Al", "P", "Al", "As", "Al", "As", "As", "Al", "As", "Al", "As", "As", "Al", "Al", "As", "As", "Al", "Al", "Al", "Al", "Al", "Al", "As", "As", "As", "As", "Al", "As", "Al", "As", "Al", "As", "Al", "As", "Al", "As", "Al", "As", "Al", "As", "Al", "As", "Al", "As", "Al", "As", "Al", "As", "Al", "As", "Al", "As", "Al", "As", "Al", "As", "Al", "As", "Al", "As", "Al", "As", "Al", "As", "Al", "As", "Al", "As", "Al", "As", "Al", "As", "Al", "As", "Al", "As", "Al", "As", "Al", "As", "Al", "As", "As", "As", "As", "As", "Al", "Al", "Al", "Al", "Al", "Al", "As", "Al", "As", "Al", "As", "As", "As", "As", "Al", "Al", "As", "Al", "Al", "As", "Al", "Al", "As", "As", "Al", "As", "As", "Al", "P", "Mo", "Mo", "Mo", "P", "P", "P", "P", "P", "P", "Mo", "Mo", "Mo", "Mo", "Mo", "Mo", "Mo", "Mo", "Mo", "Mo", "Mo", "Mo", "Mo", "Mo", "Mo", "Mo", "Mo", "Mo", "P", "P", "P", "P", "P", "P", "Mo", "Mo", "Mo", "Mo", "Mo", "Mo", "Mo", "Mo", "Mo", "Mo", "Mo", "Mo", "Mo", "Mo", "Mo", "Mo", "Mo", "Mo", "P", "P", "P", "P", "P", "P", "Mo", "Mo", "Mo", "Mo", "Mo", "Mo"], "cartesian_positions_angstrom": [[-7.112, 6.104, -16.957], [2.306, 4.176, -16.881], [-4.423, 2.36, -16.858], [0.947, 6.105, -15.657], [-5.773, 4.257, -15.595], [-8.571, 7.928, -15.58], [-9.665, 5.636, -15.3], [-0.414, 0.819, -15.242], [-2.895, 7.577, -15.146], [-5.91, 8.299, -15.111], [-3.161, 4.641, -15.055], [-0.175, 3.739, -15.065], [-2.188, 2.506, -14.938], [-7.986, 4.028, -14.825], [-4.898, 6.232, -14.658], [-1.197, 5.938, -14.654], [-7.604, 9.963, -14.692], [-10.556, 7.61, -14.084], [-4.362, 2.349, -13.967], [2.196, 4.314, -13.927], [-7.297, 6.188, -13.899], [1.874, 6.57, -13.314], [-5.977, 8.768, -12.384], [-3.766, 4.313, -12.324], [-2.156, 8.627, -12.202], [0.06, 4.157, -12.207], [-7.951, 4.618, -11.955], [-1.943, 2.748, -11.848], [-8.158, 9.771, -11.845], [-10.115, 8.264, -11.788], [-5.93, 7.248, -10.218], [-2.02, 7.153, -10.176], [-4.02, 5.715, -10.169], [-0.052, 5.691, -10.172], [-2.034, 1.362, -9.885], [-10.084, 6.932, -9.83], [-8.114, 11.25, -9.924], [-7.904, 5.812, -9.893], [-1.986, 8.485, -8.064], [-5.955, 8.503, -8.07], [-10.088, 8.538, -7.98], [-2.037, 2.877, -7.975], [-4.032, 4.292, -8.113], [-0.038, 4.296, -8.097], [-7.968, 4.261, -8.004], [-8.023, 9.848, -7.956], [-8.028, 5.676, -6.021], [-6.021, 7.095, -6.021], [-4.014, 5.676, -6.021], [-2.007, 7.095, -6.021], [-12.041, 5.676, -6.021], [-10.034, 7.095, -6.021], [0.0, 5.676, -6.021], [-2.007, 1.419, -6.021], [-6.021, 8.514, -4.014], [-8.028, 4.257, -4.014], [-6.021, 2.838, -4.014], [-4.014, 4.257, -4.014], [-10.034, 8.514, -4.014], [-8.028, 9.934, -4.014], [-2.007, 2.838, -4.014], [0.0, 4.257, -4.014], [-8.028, 5.676, -2.007], [-6.021, 7.095, -2.007], [-4.014, 5.676, -2.007], [-2.007, 7.095, -2.007], [0.0, 0.0, -2.007], [-10.034, 7.095, -2.007], [0.0, 5.676, -2.007], [-2.007, 1.419, -2.007], [-6.021, 8.514, 0.0], [-8.028, 4.257, 0.0], [-6.021, 2.838, 0.0], [-4.014, 4.257, 0.0], [-10.034, 8.514, 0.0], [-8.028, 9.934, 0.0], [-2.007, 2.838, 0.0], [0.0, 4.257, 0.0], [-8.028, 5.676, 2.007], [-6.021, 7.095, 2.007], [-4.014, 5.676, 2.007], [-2.007, 7.095, 2.007], [-12.041, 5.676, 2.007], [-10.034, 7.095, 2.007], [0.0, 5.676, 2.007], [-2.007, 1.419, 2.007], [-6.021, 8.514, 4.014], [-8.028, 4.257, 4.014], [-6.021, 2.838, 4.014], [-4.014, 4.257, 4.014], [2.007, 2.838, 4.014], [-8.028, 9.934, 4.014], [-2.007, 2.838, 4.014], [0.0, 4.257, 4.014], [-8.028, 5.676, 6.021], [-6.021, 7.095, 6.021], [-4.014, 5.676, 6.021], [-2.007, 7.095, 6.021], [-12.041, 5.676, 6.021], [-10.034, 7.095, 6.021], [0.0, 5.676, 6.021], [-2.007, 1.419, 6.021], [-4.029, 4.237, 7.993], [-8.038, 4.251, 8.001], [-8.028, 9.935, 8.056], [0.013, 4.274, 8.069], [-2.016, 8.505, 8.007], [-1.991, 2.848, 8.011], [-6.034, 8.511, 8.046], [-10.042, 8.51, 8.059], [-4.071, 5.684, 9.959], [-8.06, 5.708, 9.96], [-2.017, 7.011, 9.954], [-8.017, 11.328, 10.091], [-1.964, 1.418, 10.002], [0.047, 5.667, 10.119], [-6.06, 7.125, 10.108], [-10.054, 7.124, 10.131], [-4.067, 4.093, 11.82], [-8.06, 4.219, 11.885], [-2.1, 8.428, 11.914], [-1.916, 2.924, 11.915], [-8.048, 9.995, 12.196], [-6.073, 8.545, 12.17], [-10.045, 8.557, 12.179], [0.053, 4.364, 12.258], [-4.091, 5.455, 13.76], [-7.969, 5.654, 13.819], [-2.136, 6.946, 13.828], [-2.007, 1.718, 13.985], [3.833, 5.794, 14.229], [-5.941, 7.03, 14.202], [-9.797, 7.208, 14.342], [0.006, 5.885, 14.396], [-4.071, 9.493, 15.306], [-3.784, 7.229, 15.93], [-1.207, 3.37, 15.945], [-10.365, 5.264, 15.981], [-4.473, 4.824, 16.034], [-1.504, 7.236, 16.651], [1.087, 3.485, 16.618], [-7.196, 8.844, 16.639], [-1.914, 1.29, 16.746], [-8.176, 5.428, 16.933], [-6.152, 6.654, 17.049], [-9.172, 7.568, 17.051], [3.138, 4.806, 17.143], [0.17, 5.607, 17.181], [-6.383, 3.743, 17.233], [-3.604, 2.915, 17.318], [-2.495, 5.233, 17.506], [0.295, 1.454, 17.581], [-5.038, 9.015, 17.628], [-1.044, 3.356, 18.866], [-3.675, 7.094, 18.889], [-10.38, 5.254, 18.898], [1.787, 6.666, 19.256], [-4.9, 4.805, 19.272], [-7.576, 8.58, 19.168], [-1.108, 7.467, 19.265], [-7.758, 5.62, 19.279], [1.582, 3.687, 19.176], [-3.218, 3.139, 19.754], [-5.878, 6.969, 19.688], [-8.564, 10.71, 19.711], [-0.101, 5.33, 19.72], [-6.802, 3.455, 19.73], [-9.462, 7.261, 19.743], [-2.355, 5.225, 20.501], [-5.041, 9.04, 20.51], [0.311, 1.461, 20.484], [-1.922, 2.496, 21.814], [-4.621, 6.319, 21.819], [-7.277, 10.081, 21.813], [-4.445, 3.595, 21.812], [-7.101, 7.392, 21.816], [2.266, 5.48, 21.814], [-0.12, 6.632, 21.801], [-6.801, 4.759, 21.816], [-9.477, 8.553, 21.817], [0.073, 3.905, 21.812], [-2.621, 7.712, 21.818], [-9.3, 5.824, 21.819], [-2.362, 5.231, 23.113], [-5.045, 9.05, 23.11], [0.312, 1.46, 23.136], [-0.097, 5.334, 23.879], [-6.805, 3.455, 23.899], [-9.464, 7.262, 23.893], [-3.232, 3.146, 23.878], [-5.869, 6.979, 23.95], [-8.556, 10.711, 23.915], [-4.911, 4.812, 24.359], [-7.573, 8.586, 24.462], [1.778, 6.656, 24.371], [-1.098, 7.473, 24.352], [-7.755, 5.626, 24.351], [1.583, 3.692, 24.459]]}, "structure_relaxed_in_r2scan": {"lattice_angstrom": [[4.014, 5.676, 0.0], [-12.041, 5.676, 0.0], [-5.957, 2.868, 41.65]], "species": ["Mo", "Mo", "Mo", "Mo", "Mo", "Mo", "Mo", "Mo", "Mo", "Mo", "Mo", "Mo", "P", "P", "P", "P", "P", "P", "Mo", "Mo", "Al", "P", "Al", "As", "Al", "As", "As", "Al", "As", "Al", "As", "As", "Al", "Al", "As", "As", "Al", "Al", "Al", "Al", "Al", "Al", "As", "As", "As", "As", "Al", "As", "Al", "As", "Al", "As", "Al", "As", "Al", "As", "Al", "As", "Al", "As", "Al", "As", "Al", "As", "Al", "As", "Al", "As", "Al", "As", "Al", "As", "Al", "As", "Al", "As", "Al", "As", "Al", "As", "Al", "As", "Al", "As", "Al", "As", "Al", "As", "Al", "As", "Al", "As", "Al", "As", "Al", "As", "Al", "As", "Al", "As", "Al", "As", "As", "As", "As", "As", "Al", "Al", "Al", "Al", "Al", "Al", "As", "Al", "As", "Al", "As", "As", "As", "As", "Al", "Al", "As", "Al", "Al", "As", "Al", "Al", "As", "As", "Al", "As", "As", "Al", "P", "Mo", "Mo", "Mo", "P", "P", "P", "P", "P", "P", "Mo", "Mo", "Mo", "Mo", "Mo", "Mo", "Mo", "Mo", "Mo", "Mo", "Mo", "Mo", "Mo", "Mo", "Mo", "Mo", "Mo", "Mo", "P", "P", "P", "P", "P", "P", "Mo", "Mo", "Mo", "Mo", "Mo", "Mo", "Mo", "Mo", "Mo", "Mo", "Mo", "Mo", "Mo", "Mo", "Mo", "Mo", "Mo", "Mo", "P", "P", "P", "P", "P", "P", "Mo", "Mo", "Mo", "Mo", "Mo", "Mo"], "cartesian_positions_angstrom": [[-7.119, 6.153, -16.961], [2.317, 4.213, -16.916], [-4.42, 2.426, -16.883], [0.938, 6.136, -15.66], [-5.798, 4.293, -15.586], [-8.558, 8.018, -15.572], [-9.642, 5.691, -15.306], [-0.401, 0.838, -15.267], [-2.911, 7.597, -15.163], [-5.894, 8.331, -15.081], [-3.139, 4.663, -15.139], [-0.179, 3.751, -15.121], [-2.173, 2.537, -14.931], [-7.994, 4.073, -14.839], [-4.896, 6.244, -14.691], [-1.22, 5.944, -14.638], [-7.567, 10.017, -14.699], [-10.538, 7.661, -14.141], [-4.399, 2.392, -14.053], [2.202, 4.333, -13.962], [-7.303, 6.217, -13.881], [1.887, 6.578, -13.317], [-5.959, 8.762, -12.361], [-3.813, 4.297, -12.327], [-2.099, 8.596, -12.145], [0.046, 4.158, -12.182], [-7.914, 4.567, -11.92], [-1.953, 2.751, -11.859], [-8.174, 9.75, -11.865], [-10.132, 8.264, -11.805], [-5.926, 7.248, -10.203], [-2.025, 7.116, -10.133], [-4.029, 5.685, -10.167], [-0.044, 5.67, -10.16], [-2.04, 1.362, -9.884], [-10.082, 6.911, -9.85], [-8.118, 11.242, -9.949], [-7.895, 5.797, -9.882], [-1.988, 8.482, -8.059], [-5.965, 8.507, -8.071], [-10.088, 8.516, -8.001], [-2.036, 2.874, -7.978], [-4.032, 4.29, -8.1], [-0.032, 4.287, -8.082], [-7.973, 4.258, -7.989], [-8.034, 9.852, -7.964], [-8.028, 5.676, -6.021], [-6.021, 7.095, -6.021], [-4.014, 5.676, -6.021], [-2.007, 7.095, -6.021], [-12.041, 5.676, -6.021], [-10.034, 7.095, -6.021], [0.0, 5.676, -6.021], [-2.007, 1.419, -6.021], [-6.021, 8.514, -4.014], [-8.028, 4.257, -4.014], [-6.021, 2.838, -4.014], [-4.014, 4.257, -4.014], [-10.034, 8.514, -4.014], [-8.028, 9.934, -4.014], [-2.007, 2.838, -4.014], [0.0, 4.257, -4.014], [-8.028, 5.676, -2.007], [-6.021, 7.095, -2.007], [-4.014, 5.676, -2.007], [-2.007, 7.095, -2.007], [0.0, 0.0, -2.007], [-10.034, 7.095, -2.007], [0.0, 5.676, -2.007], [-2.007, 1.419, -2.007], [-6.021, 8.514, 0.0], [-8.028, 4.257, 0.0], [-6.021, 2.838, 0.0], [-4.014, 4.257, 0.0], [-10.034, 8.514, 0.0], [-8.028, 9.934, 0.0], [-2.007, 2.838, 0.0], [0.0, 4.257, 0.0], [-8.028, 5.676, 2.007], [-6.021, 7.095, 2.007], [-4.014, 5.676, 2.007], [-2.007, 7.095, 2.007], [-12.041, 5.676, 2.007], [-10.034, 7.095, 2.007], [0.0, 5.676, 2.007], [-2.007, 1.419, 2.007], [-6.021, 8.514, 4.014], [-8.028, 4.257, 4.014], [-6.021, 2.838, 4.014], [-4.014, 4.257, 4.014], [2.007, 2.838, 4.014], [-8.028, 9.934, 4.014], [-2.007, 2.838, 4.014], [0.0, 4.257, 4.014], [-8.028, 5.676, 6.021], [-6.021, 7.095, 6.021], [-4.014, 5.676, 6.021], [-2.007, 7.095, 6.021], [-12.041, 5.676, 6.021], [-10.034, 7.095, 6.021], [0.0, 5.676, 6.021], [-2.007, 1.419, 6.021], [-4.03, 4.237, 7.993], [-8.038, 4.246, 8.001], [-8.029, 9.932, 8.047], [0.012, 4.27, 8.052], [-2.016, 8.499, 8.013], [-1.993, 2.848, 8.008], [-6.037, 8.504, 8.051], [-10.043, 8.506, 8.06], [-4.072, 5.664, 9.976], [-8.058, 5.7, 9.964], [-2.024, 7.009, 9.958], [-8.023, 11.324, 10.081], [-1.968, 1.419, 9.989], [0.043, 5.668, 10.096], [-6.056, 7.117, 10.103], [-10.054, 7.115, 10.121], [-4.068, 4.075, 11.832], [-8.066, 4.211, 11.884], [-2.104, 8.415, 11.931], [-1.908, 2.909, 11.918], [-8.05, 9.984, 12.171], [-6.073, 8.529, 12.173], [-10.036, 8.53, 12.174], [0.067, 4.356, 12.203], [-4.102, 5.447, 13.771], [-7.964, 5.622, 13.846], [-2.143, 6.921, 13.838], [-2.005, 1.699, 13.987], [3.864, 5.777, 14.215], [-5.961, 7.021, 14.193], [-9.827, 7.17, 14.344], [0.006, 5.819, 14.349], [-4.068, 9.453, 15.311], [-3.755, 7.203, 15.941], [-1.148, 3.378, 15.967], [-10.365, 5.256, 16.028], [-4.466, 4.852, 16.09], [-1.467, 7.232, 16.679], [1.145, 3.472, 16.622], [-7.198, 8.825, 16.66], [-1.894, 1.295, 16.759], [-8.153, 5.423, 16.928], [-6.142, 6.622, 17.095], [-9.145, 7.56, 17.095], [3.154, 4.813, 17.15], [0.207, 5.589, 17.156], [-6.368, 3.717, 17.238], [-3.579, 2.92, 17.308], [-2.493, 5.255, 17.505], [0.308, 1.461, 17.595], [-5.021, 9.003, 17.631], [-1.038, 3.363, 18.849], [-3.662, 7.096, 18.916], [-10.368, 5.27, 18.914], [1.789, 6.685, 19.228], [-4.901, 4.82, 19.271], [-7.572, 8.601, 19.172], [-1.104, 7.477, 19.246], [-7.759, 5.637, 19.28], [1.59, 3.715, 19.167], [-3.224, 3.16, 19.725], [-5.892, 6.975, 19.686], [-8.567, 10.731, 19.713], [-0.094, 5.351, 19.719], [-6.783, 3.482, 19.733], [-9.467, 7.29, 19.73], [-2.347, 5.242, 20.505], [-5.035, 9.041, 20.489], [0.304, 1.482, 20.504], [-1.942, 2.539, 21.824], [-4.61, 6.353, 21.83], [-7.267, 10.121, 21.826], [-4.446, 3.642, 21.81], [-7.13, 7.428, 21.828], [2.227, 5.505, 21.814], [-0.145, 6.688, 21.81], [-6.807, 4.798, 21.819], [-9.487, 8.599, 21.822], [0.065, 3.915, 21.803], [-2.617, 7.742, 21.814], [-9.307, 5.847, 21.816], [-2.355, 5.241, 23.112], [-5.042, 9.056, 23.136], [0.315, 1.463, 23.155], [-0.096, 5.359, 23.892], [-6.797, 3.474, 23.902], [-9.451, 7.291, 23.909], [-3.243, 3.161, 23.923], [-5.878, 6.988, 23.964], [-8.576, 10.714, 23.93], [-4.918, 4.827, 24.347], [-7.561, 8.601, 24.478], [1.777, 6.668, 24.406], [-1.099, 7.488, 24.379], [-7.761, 5.636, 24.365], [1.575, 3.707, 24.473]]}}], "notes_on_the_results": {"notes": ["the search could add or remove atoms at the chemical potentials given, as if from a reservoir, and the interface energy includes what that gained; had the two crystals been their only source, with pure elements left over, the same cells would give 1.74 J/m², or less if those elements reacted in turn"]}, "run_times": ["structure search with the learned potential PET-MAD, 2 runs (198 to 200 atoms): 1,206 to 1,349 s each on 16 vCPUs (AMD EPYC).", "r²SCAN relaxation in our DFT code, 2 runs (198 to 200 atoms): 265 to 516 s each on 16 vCPUs (AMD EPYC).", "r²SCAN single point in our DFT code (200 atoms): 186 s on 60 vCPUs (AMD EPYC).", "r²SCAN single point in our DFT code (198 atoms): 82 s on 60 vCPUs (AMD EPYC)."]}